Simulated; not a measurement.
{"formula": "MoAl", "space_group": "P4/nmm", "property": "optical response and colour of a metal", "method": {"name": "r²SCAN", "program": "dft", "known_error": "In our tests on 21 metals, its reflectance near 633 nm missed the measured one by 4 percentage points in the median, but by 19 to 28 in copper, TiN and AuAl₂, and in an earlier test by 38 in VN."}, "notes": ["The spectrum is that of independent particles, without local fields or spin–orbit coupling. The free electrons' damping isn't calculated, but taken as 0.1 eV. The transitions between bands are smeared by 0.1 eV, and their lifetimes, which would smooth peaks and dips, are left out.", "A reflectance is a flat surface's at normal incidence, and the colour is that of its mirror reflection in daylight. They and ε are means over polarisations. The film is free-standing and has that mean ε, and the sunlight is AM1.5G. The sphere is far smaller than the wavelength, and a value for a range is a mean over photon energy.", "The lowest plasmon is taken as the first energy at which ε₁ rises through zero with an ε₂ under 2, or under 5 if that zero is sharp. The strongest peak of energy loss can lie far higher. Over 8 eV ε₁ often grazes zero, so the plasmon can be many eV wide, and another zero could have counted. Its energy hasn't been tested against measurement."], "structure": {"origin_choice": 2, "cell": {"a": 3.215, "c": 5.894}, "sites": [["Mo", "2c", 0.25, 0.25, 0.1161], ["Al", "2c", 0.25, 0.25, 0.6267]], "relaxed_in": "r²SCAN", "starting_structure": "a calculated one from the Alexandria database"}, "values": {"unscreened_plasma_energy_of_free_electrons_eV": 4.59, "least_unscreened_plasma_energy_over_polarisations_eV": 3.38, "polarisation_of_plasmon_and_onset": "across c", "lowest_plasmon_eV": 19.21, "interband_onset_eV": null, "reflectance_percent": {"450 nm": 56, "550 nm": 48, "633 nm": 44, "650 nm": 44}, "permittivity_at_633_nm": {"ε1": 17, "ε2": 14}, "interband_ε2": {"0.5 eV": 4.1, "0.75 eV": 5.5, "1 eV": 8.1, "1.25 eV": 14, "1.5 eV": 17, "2 eV": 13, "3 eV": 30, "5 eV": 15}, "colour_CIELAB": {"L*": 75, "a*": 0, "b*": -7, "C*": 7}, "sunlight_absorbed_by_an_opaque_piece_percent": 50, "daylight_through_a_10_nm_film_percent": 22, "width_of_hyperbolic_range_eV": 0.04, "absorption_of_a_small_sphere_in_water_um2_per_um3": {"400 to 700 nm": 5.2, "700 to 1350 nm": 4.0}, "mean_interband_ε2_from_800_to_2500_nm": 9.9}, "ground_state": {"method": "r²SCAN", "program": "dft", "energy_above_hull_meV_per_atom": 67, "magnetic_order": "none"}, "notes_on_the_results": {"notes": ["The free electrons' plasma energy is 4.59 eV (5.1 across c and 3.4 along c). The plasmon is given for light polarised across c, where the crystal conducts best. That polarisation's ε₁ first rises through zero at 0.90 eV, but with an ε₂ of 12 that is too damped to count as a plasmon. The lowest zero that is sharp, or has little loss, is the plasmon at 19.21 eV.", "Up to 8 eV, the mean ε₂ of the transitions between bands has local peaks of 17 at 1.5 eV and 33 at 3.3 eV. For light polarised across c, the ε₂ of the transitions between bands is already over 1 at 0.3 eV, the lowest energy that is looked at, so no onset is given. A clear window, in which it stays under 1 just above the plasmon, is looked for only where the plasmon lies under 5 eV.", "Between 0.5 and 5 eV, a small sphere of it in water absorbs with its most prominent peak at 0.87 eV, where its cross-section for each volume is 5.7 μm² per μm³ and ε is −2.4 + 12i for the polarisation that absorbs most. By 5 eV that cross-section has risen further, to 31. The sphere's plasmon needs ε₁ near −3.5 and a small ε₂.", "From 3.83 eV to 4.32 eV, ε₁ is negative for one polarisation and positive for another, and that is the widest of several such stretches. But to count as hyperbolic it has to be larger in size than ε₂ in both, and no such range is 0.05 eV wide. Within that stretch it comes nearest at 3.93 eV, where ε is −2.8 + 25i across c and 3.4 + 33i along c."]}, "run_times": {"this_property": ["r²SCAN single point with independent-particle optics (4 atoms, 968 k-points, 484-point k-mesh for the optics, 48 bands, k·p interpolation between the k-points): 36 s on 4 vCPUs (AMD EPYC)."]}}